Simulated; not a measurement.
{"formula": "SrAg8Al4", "space_group": "I4/mmm", "property": "optical response and colour of a metal", "method": {"name": "r²SCAN", "program": "dft", "known_error": "In our tests on 21 metals, its reflectance near 633 nm missed the measured one by 4 percentage points in the median, but by 19 to 28 in copper, TiN and AuAl₂, and in an earlier test by 38 in VN."}, "notes": ["The spectrum is that of independent particles, without local fields or spin–orbit coupling. The free electrons' damping isn't calculated, but taken as 0.1 eV. The transitions between bands are smeared by 0.1 eV, and their lifetimes, which would smooth peaks and dips, are left out.", "A reflectance is a flat surface's at normal incidence, and the colour is that of its mirror reflection in daylight. They and ε are means over polarisations. The film is free-standing and has that mean ε, and the sunlight is AM1.5G. The sphere is far smaller than the wavelength, and a value for a range is a mean over photon energy.", "r²SCAN puts the filled d bands of Ag too high, so any transitions from them begin too low, in a true metal by some tenths of an eV.", "The lowest plasmon is taken as the first energy at which ε₁ rises through zero with an ε₂ under 2, or under 5 if that zero is sharp."], "values": {"unscreened_plasma_energy_of_free_electrons_eV": 4.85, "least_unscreened_plasma_energy_over_polarisations_eV": 4.61, "polarisation_of_plasmon_and_onset": "along c", "lowest_plasmon_eV": null, "interband_onset_eV": null, "reflectance_percent": {"450 nm": 64, "550 nm": 65, "633 nm": 70, "650 nm": 70}, "permittivity_at_633_nm": {"ε1": -14, "ε2": 17}, "interband_ε2": {"0.5 eV": 89, "0.75 eV": 51, "1 eV": 38, "1.25 eV": 36, "1.5 eV": 27, "2 eV": 16, "3 eV": 8.1, "5 eV": 4.9}, "plasmonic_quality_−ε1/ε2_at_633_nm": 0.79, "colour_CIELAB": {"L*": 85, "a*": 2, "b*": 2, "C*": 3}, "sunlight_absorbed_by_an_opaque_piece_percent": 30, "daylight_through_a_10_nm_film_percent": 27, "width_of_hyperbolic_range_eV": 0.0, "absorption_of_a_small_sphere_in_water_um2_per_um3": {"400 to 700 nm": 18, "700 to 1350 nm": 3.8}, "mean_interband_ε2_from_800_to_2500_nm": 43}, "structure": {"cell": {"a": 9.383, "c": 5.37}, "sites": [["Sr", "2a", 0, 0, 0], ["Ag", "8i", 0.3464, 0, 0], ["Ag", "8j", 0.2787, 0.5, 0], ["Al", "8f", 0.25, 0.25, 0.25]], "relaxed_in": "r²SCAN", "starting_structure": "a calculated one from the Open Quantum Materials Database"}, "ground_state": {"method": "r²SCAN", "program": "dft", "energy_above_hull_meV_per_atom": 0, "magnetic_order": "none"}, "notes_on_the_results": {"notes": ["The free electrons' plasma energy is 4.85 eV (4.6 across c and 5.3 along c). The plasmon is given for light polarised along c, where the crystal conducts best. That polarisation's ε₁ first rises through zero at 7.75 eV, but with an ε₂ of 2.0 that is too damped to count as a plasmon. With such a loss a zero counts only if its width is under a fifth of its energy, and this one's width is more than that energy. That polarisation has no plasmon up to 22 eV.", "For light polarised along c, the ε₂ of the transitions between bands is already over 1 at 0.3 eV, the lowest energy that is looked at, so no onset is given.", "The absorption of a small sphere of it in water has no strong, clear peak between 0.5 and 5 eV, but rises to 97 μm² per μm³ by 5 eV. The sphere's plasmon needs ε₁ near −3.5 and a small ε₂.", "From 7.75 eV to 8 eV, the highest that is looked at, ε₁ is negative for one polarisation and positive for another. But to count as hyperbolic it has to be larger in size than ε₂ in both, and no such range is 0.05 eV wide. Within that stretch it comes nearest at 7.99 eV, where ε is −0.27 + 2.3i across c and 0.05 + 2.0i along c."]}, "run_times": {"this_property": ["r²SCAN single point with independent-particle optics (13 atoms, 256 k-points, 128-point k-mesh for the optics, 165 bands, k·p interpolation between the k-points): 1.9 min on 4 vCPUs (AMD EPYC)."]}}